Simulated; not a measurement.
{"formula": "HfRuIrIn", "space_group": "F-43m", "property": "orbital make-up of the electronic states", "method": {"name": "r²SCAN, with Löwdin's projections of the states", "program": "our DFT code", "known_error": "In our tests on 61 crystals, our DFT code and VASP agreed within 0.05 eV on a centre and 1 point on a share nine times in ten, but another choice of orbitals often changes a share by 10 to 60% of itself, and typically moves a centre by 0.1 eV, or by 0.3 for an early metal's d and 0.7 for a metal's p."}, "notes": ["Our DFT code projects the states on free atoms' orbitals, made orthogonal by Löwdin's method, and our own script averages over energy, so counts and shares are approximate.", "A shell's centre is the mean energy of the middle 80% of its filled states, over all its element's atoms, and its marks are the means around their 10% and 90% points. Its count includes its share of the bonds, so a formally empty shell has one too.", "Energies are from the Fermi level, and states are counted down to −12 eV, or −17 for Hf 5d, In 5s and In 5p. A shell may have gaps between its marks, so its centre is a mean and needn't be a level. Weight in a distant band can pull a mark far out, and the centre too.", "Densities of states are of both spins, and are converged to about 5%, except beside narrow peaks and in dips. Those at the Fermi level are averaged over about 0.1 eV, so beside a steep edge they take in its tail.", "The rest of the states lies in shells that aren't named, such as most elements' outer s, or in no orbital, as between the atoms. Most metals' empty p shells aren't projected on, so their neighbours' counts and shares take in part of that weight.", "These states are calculated without spin–orbit coupling, which would split Hf 5d, In 5p and Ir 5d."], "values": {"filled_shells": {"Hf 5d": {"electrons_per_atom": 2.9, "centre_eV": -3.49, "lower_mark_eV": -6.4, "upper_mark_eV": -1.4}, "Ru 4d": {"electrons_per_atom": 7.5, "centre_eV": -2.59, "lower_mark_eV": -4.8, "upper_mark_eV": -1.4}, "Ir 5d": {"electrons_per_atom": 8.0, "centre_eV": -3.49, "lower_mark_eV": -5.1, "upper_mark_eV": -1.8}, "In 5s": {"electrons_per_atom": 1.0, "centre_eV": -7.32, "lower_mark_eV": -9.0, "upper_mark_eV": -2.5}, "In 5p": {"electrons_per_atom": 2.2, "centre_eV": -4.18, "lower_mark_eV": -6.6, "upper_mark_eV": -1.5}}, "states_at_the_fermi_level_per_eV_per_atom": 0.084, "mean_states_per_eV_per_atom_in_ranges_from_the_fermi_level": {"−1.5 to 0 eV": 0.37, "−0.3 to 0 eV": 0.038, "0 to 0.3 eV": 0.22, "0 to 1.5 eV": 0.61}, "shares_at_the_fermi_level_percent": {"Ru 4d": 49, "Ir 5d": 32, "Hf 5d": 11, "In 5p": 6, "the rest": 2}, "states_at_the_fermi_level_per_eV_per_atom_of_its_element": {"Hf 5d": 0.037, "Ru 4d": 0.16, "Ir 5d": 0.11, "In 5s": 0.0, "In 5p": 0.019}}, "structure": {"cell": {"a": 6.433}, "sites": [["Hf", "4a", 0, 0, 0], ["Ru", "4c", 0.25, 0.25, 0.25], ["Ir", "4d", 0.75, 0.75, 0.75], ["In", "4b", 0.5, 0.5, 0.5]], "relaxed_in": "r²SCAN", "starting_structure": "a calculated one from the Open Quantum Materials Database"}, "ground_state": {"method": "r²SCAN", "program": "our DFT code", "energy_above_hull_meV_per_atom": 0, "magnetic_order": "none"}, "notes_on_the_results": {"notes": ["Within 1.5 eV of the Fermi level the density of states, per eV and atom and averaged over about 0.1 eV, is highest (1.41) at the lower end of that range. Within 1.5 eV of the Fermi level it is lowest (0.034) at −0.15 eV."]}, "run_times": {"this_property": ["Our DFT code, r²SCAN single point with density of states (4 atoms, 10×10×10 k-mesh, 18×18×18 k-mesh for the density of states): 21 s on 4 vCPUs (AMD EPYC)."]}}